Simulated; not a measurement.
{"formula": "SrV2F12", "space_group": "P-4m2", "property": "Bader charges", "method": {"name": "r²SCAN+rVV10, with Bader's analysis of the density", "program": "our DFT code", "known_error": "In our tests on over 100 crystals, our DFT code's and VASP's mean charges of an element differed by 0.01 e in the median, and by about 0.3 e at most, in perchlorates, where our DFT code's match a calculation with all the electrons."}, "notes": ["Sites are numbered by element in the order of the structure's list, and are given only where an element's atoms differ by 0.05 e or more.", "A Bader charge is not an oxidation state: in a salt it's usually smaller, and in an alloy it also counts how the atoms share the space.", "Our own script averages the atoms' charges, and gives any maximum of the density on a bond between two like atoms of a non-metal or metalloid to those atoms.", "The remaining notes are on the crystal's structure and ground state.", "The gap of a halide in r²SCAN+rVV10 is typically 25 to 35% too narrow, by our tests."], "caution": "The crystal's structure or ground state is in some doubt; see the notes after the results.", "values": {"mean_charges_e": {"Sr": 1.77, "V": 2.61, "F": -0.58}, "charges_of_unlike_sites_e": {"F1": -0.71, "F2": -0.49, "F3": -0.57}, "mean_basin_volumes_Å3": {"Sr": 16.1, "V": 5.7, "F": 14.8}}, "structure": {"cell": {"a": 5.224, "c": 8.033}, "sites": [["Sr", "1a", 0, 0, 0], ["V", "2g", 0, 0.5, 0.2717], ["F", "2g", 0, 0.5, 0.033], ["F", "2g", 0, 0.5, 0.4843], ["F", "8l", 0.2343, 0.2582, 0.2469]], "relaxed_in": "r²SCAN+rVV10", "starting_structure": "a calculated one, made by putting other elements into a structure from the Materials Project or the Crystallography Open Database and relaxing it with the learned potential PET-OMat"}, "ground_state": {"method": "r²SCAN+rVV10", "program": "our DFT code", "energy_above_hull_meV_per_atom": 55, "magnetic_order": "none"}, "notes_on_the_results": {"notes": ["The basins leave out 7% of the cell, where the density is under 0.001 electrons per bohr³.", "The remaining notes are on the crystal's structure and ground state.", "The crystal lies 55 meV per atom above another structure of this formula, one built by analogy with a form of MgCr₂F₁₂, in space group P-1."]}, "run_times": {"this_property": ["Our DFT code, r²SCAN+rVV10 single point with Bader charges (15 atoms, 245 k-points): 23 s on 4 vCPUs (AMD EPYC)."]}}